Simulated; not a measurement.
{"formula": "Gd2VO4(PO4)", "space_group": "I-4m2", "property": "effective masses", "method": {"name": "r²SCAN without spin–orbit coupling or phonons, as the bare bands' conductivity masses, averaged over each edge's carriers at 300 K", "program": "The DFT code and BoltzTraP2 26.3.1", "known_error": "We have no test on magnets or on bands as narrow as its holes', whose masses depend strongly on the functional, and whose real carriers often hop as small polarons."}, "notes": ["A carrier's mass is the harmonic mean over directions.", "The distance to the next band is the least at one k-point, among the states within 0.1 eV of the edge.", "A density-of-states mass is that of one band with both spins which would hold as many carriers.", "Spin–orbit coupling on its heavy atoms can change the masses markedly.", "The moments are held in their order, which a real crystal may have lost at 300 K. Another order, even of nearly the same energy, can halve or double a heavy mass.", "The remaining notes are on the crystal's structure and ground state.", "In a wide-gap oxide of Ti, V, Nb, Ta, Mo or W, the gap in r²SCAN is typically 0 to 15% below the measured edge of absorption, by our tests.", "r²SCAN can choose the wrong magnetic order, or give one to a crystal that really has none."], "caution": "The crystal's structure or ground state is in some doubt; see the notes after the results.", "structure": {"cell": {"a": 7.114, "c": 6.219}, "sites": [["Gd", "2a", 0, 0, 0], ["Gd", "2c", 0, 0.5, 0.25], ["V", "2b", 0, 0, 0.5], ["P", "2d", 0, 0.5, 0.75], ["O", "8i", 0.183, 0, 0.6762], ["O", "8i", 0.329, 0, 0.096]], "relaxed_in": "r²SCAN", "starting_structure": "a calculated one, made by putting other elements into a structure from the Materials Project or the Crystallography Open Database and relaxing it with the learned potential PET-OMat"}, "values": {"electron_mass_mₑ": 2.0, "electron_masses_by_direction_mₑ": {"in the ab plane": 1.8, "along c": 2.6}, "electron_density_of_states_mass_mₑ": 1.3, "effective_density_of_conduction_states_at_300_K_per_cm3": 3.7e+19, "conduction_bottom_at": "Γ", "distance_to_the_next_conduction_band_of_its_spin_eV": 0.3, "distance_to_the_conduction_bottom_of_the_other_spin_eV": 0.06, "hole_mass_mₑ": 5.8, "hole_masses_by_direction_mₑ": {"in the ab plane": 4.8, "along c": 9.7}, "hole_density_of_states_mass_mₑ": 5.0, "effective_density_of_valence_states_at_300_K_per_cm3": 2.8e+20, "valence_top_at": "Γ", "distance_to_the_next_valence_band_of_its_spin_eV": 0.06, "distance_to_the_valence_top_of_the_other_spin_eV": 0.02}, "ground_state": {"method": "r²SCAN", "program": "dft", "energy_above_hull_meV_per_atom": 6, "magnetic_order": "ferrimagnetic", "kind_of_order_is_decided_in_this_method": false}, "notes_on_the_results": {"notes": ["The remaining notes are on the crystal's structure and ground state.", "The magnetic order is undecided, since the lowest states are too close to rank with confidence. Its opposed Gd moments are equal, as in an antiferromagnet, and it counts as ferrimagnetic only because no symmetry relates their sites."]}, "run_times": {"this_property": ["r²SCAN single point with band energies, 5 runs (12 atoms, 256 k-points, spin-polarised): from 12 s (bands at 74 k-points) to 64 s (bands at 320 k-points) on 16 vCPUs, summing to 2.9 min.", "BoltzTraP2, band interpolation and Boltzmann transport (12 atoms, 10 bands, 287 irreducible k-points): 8 s on 4 vCPUs (AMD EPYC).", "Together these used 47 vCPU-minutes."]}}